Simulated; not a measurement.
{"formula": "Sc6C2Se3S", "space_group": "C2/m", "property": "orbital make-up of the electronic states", "method": {"name": "r²SCAN, with Löwdin's projections of the states", "program": "our DFT code", "known_error": "In our tests on 61 crystals, our DFT code and VASP agreed within 0.05 eV on a centre and 1 point on a share nine times in ten, but another choice of orbitals often changes a share by 10 to 60% of itself, and typically moves a centre by 0.1 eV, or by 0.3 for an early metal's d and 0.7 for a metal's p."}, "notes": ["Our DFT code projects the states on free atoms' orbitals, made orthogonal by Löwdin's method, and our own script averages over energy, so counts and shares are approximate.", "A shell's centre is the mean energy of the middle 80% of its filled states, over all its element's atoms, and its marks are the means around their 10% and 90% points. Its count includes its share of the bonds, so a formally empty shell has one too.", "Energies are from the Fermi level, and states are counted down to −17 eV. A shell may have gaps between its marks, so its centre is a mean and needn't be a level. Weight in a distant band can pull a mark far out, and the centre too.", "Densities of states are of both spins, and are converged to about 5%, except beside narrow peaks and in dips. Those at the Fermi level are averaged over about 0.1 eV, so beside a steep edge they take in its tail.", "The rest of the states lies in shells that aren't named, such as most elements' outer s, or in no orbital, as between the atoms. Most metals' empty p shells aren't projected on, so their neighbours' counts and shares take in part of that weight.", "The d shell of Sc is wide enough to take in part of the neighbours' states, so its weight in the filled states and at the Fermi level can be too high.", "These states are calculated without spin–orbit coupling, which would split Se 4p."], "structure": {"cell": {"a": 6.228, "b": 10.785, "c": 6.495, "beta": 108.71}, "sites": [["Sc", "4i", 0.2067, 0, 0.2034], ["Sc", "8j", 0.2498, 0.3191, 0.2065], ["C", "4g", 0, 0.1672, 0], ["Se", "2c", 0, 0, 0.5], ["Se", "4h", 0, 0.3397, 0.5], ["S", "2b", 0, 0.5, 0]], "relaxed_in": "r²SCAN", "starting_structure": "a calculated one from the Alexandria database"}, "values": {"filled_shells": {"Sc 3d": {"electrons_per_atom": 1.8, "centre_eV": -3.44, "lower_mark_eV": null, "upper_mark_eV": -0.5}, "C 2p": {"electrons_per_atom": 3.5, "centre_eV": -2.61, "lower_mark_eV": -3.8, "upper_mark_eV": -2.1}, "Se 4p": {"electrons_per_atom": 4.8, "centre_eV": -4.44, "lower_mark_eV": -6.1, "upper_mark_eV": -2.7}, "S 3p": {"electrons_per_atom": 4.8, "centre_eV": -5.48, "lower_mark_eV": -6.4, "upper_mark_eV": -3.8}}, "states_at_the_fermi_level_per_eV_per_atom": 0.34, "mean_states_per_eV_per_atom_in_ranges_from_the_fermi_level": {"−1.5 to 0 eV": 0.11, "−0.3 to 0 eV": 0.28, "0 to 0.3 eV": 0.41, "0 to 1.5 eV": 0.49}, "shares_at_the_fermi_level_percent": {"Sc 3d": 88, "Se 4p": 4, "C 2p": 3, "S 3p": 1, "the rest": 5}, "states_at_the_fermi_level_per_eV_per_atom_of_its_element": {"Sc 3d": 0.6, "C 2p": 0.056, "Se 4p": 0.059, "S 3p": 0.033}}, "ground_state": {"method": "r²SCAN", "program": "our DFT code", "energy_above_hull_meV_per_atom": 0, "magnetic_order": "none"}, "notes_on_the_results": {"notes": ["Part of Sc 3d lies far down, among the s bands, which pull its lower mark down to −9.1 eV, so that isn't given as a value.", "Within 1.5 eV of the Fermi level the density of states, per eV and atom and averaged over about 0.1 eV, is highest (0.77) at +1.20 eV. Unaveraged, it is under 0.002, as in a gap or a very light band, from about −1.33 to −1.13 eV."]}, "run_times": {"this_property": ["Our DFT code, r²SCAN single point with density of states (12 atoms, 294 k-points, 1,859-point k-mesh for the density of states): 37 s on 16 vCPUs (AMD EPYC)."]}}